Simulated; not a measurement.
{"formula": "Na2CdRh2O6", "space_group": "C2/m", "property": "magnetic ground state among collinear orders", "method": {"name": "r²SCAN", "program": "dft", "known_error": "On oxides and halides that come out as metals without a U in our tests, it told rightly whether a magnet has a net moment or is an antiferromagnet in 25 of 44, and gave moments to 32 of 38 that have no magnetic order. Its competing phases and elements may have used any of our builds. Put on one zero, their energies agreed within 0.13 meV per atom in nine of ten, but about one magnetic run in fifty ended in another state."}, "notes": ["The moments are spins alone, and a site's is that within a sphere whose radius is about 0.4 of its atom's shortest bond. That holds only a third to three quarters of a 4d or 5d ion's spin.", "A label such as O1 counts that element's sites, in the structure's order.", "Without a U, r²SCAN can turn an insulating oxide or halide with moments into a metal.", "r²SCAN can give a metal moments that are too large, or that the real one lacks, and can choose the wrong order."], "caution": "Some of these results are doubtful; see the notes after them.", "structure": {"cell": {"a": 5.321, "b": 9.538, "c": 5.683, "beta": 108.11}, "sites": [["Na", "4g", 0, 0.1626, 0], ["Cd", "2c", 0, 0, 0.5], ["Rh", "4h", 0, 0.3361, 0.5], ["O", "4i", 0.3027, 0, 0.2972], ["O", "8j", 0.2457, 0.1892, 0.6974]], "relaxed_in": "r²SCAN", "starting_structure": "a calculated one from the Alexandria database"}, "values": {"magnetic_order": "ferromagnetic", "kind_of_order_is_decided_in_this_method": false, "net_moment_μB_per_formula_unit": 2.0, "magnetisation_T": 0.17, "site_moments_μB": {"Rh": 0.49, "O1": 0.13, "O2": 0.11}, "spin_polarisation_at_fermi_level_percent": -100, "whole_band_gap_of_the_insulating_spin_eV": 2.03, "list_of_orders": [{"order": "parallel spins", "energy_meV_per_magnetic_atom": 0}, {"order": "spins opposed in none of the Rh–Rh pairs at 3.13 Å, none at 5.32 Å and all at 5.68 Å", "energy_meV_per_magnetic_atom": 3.0}, {"order": "spins opposed in 1/3 of the Rh–Rh pairs at 3.13 Å, all at 5.32 Å and half at 5.68 Å", "energy_meV_per_magnetic_atom": 23}, {"order": "spins opposed in 1/3 of the Rh–Rh pairs at 3.13 Å, all at 5.32 Å and none at 5.68 Å", "energy_meV_per_magnetic_atom": 32}, {"order": "spins opposed in all of the Rh–Rh pairs at 3.13 Å, none at 5.32 Å and none at 5.68 Å (0.3 μB on Rh)", "energy_meV_per_magnetic_atom": 61}]}, "ground_state": {"method": "r²SCAN", "program": "dft", "energy_above_hull_meV_per_atom": 71}, "notes_on_the_results": {"notes": ["By their coarse meshes of k-points, the list's energies can be several meV off.", "The polarisation is averaged over about 0.1 eV, and is negative since it favours the minority spin.", "The magnetic order is undecided, since the lowest states are too close to rank with confidence. One of them has opposed spins and no net moment, and the values are for another.", "This is the lowest state found from 14 collinear starts. The list's distances and energies, per Rh, are from rougher runs with fewer k-points, on the structure relaxed from parallel spins. With the full k-points, and relaxed only where that promised a gain, the best other state lies 2.7 meV per Rh higher. The list leaves out further states, from +32 up.", "It is a half-metal, with its gap in the majority spin.", "The ground state leaves out spin–orbit coupling, which is strong on Rh, and can change or remove the moments, and with them the order and any gap."]}}